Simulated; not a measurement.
{"formula": "Bi10Mo3O24", "space_group": "C2", "property": "quasiparticle band gap", "method": {"name": "G₀W₀ from r²SCAN, without phonons or spin–orbit coupling, but for the values that name the coupling", "program": "dft", "known_error": "In our tests on 47 oxides of early transition metals, G₀W₀ from r²SCAN was nearly always too wide: by 0.3 eV on average against ten band gaps, and by 1.2 against 37 edges of absorption. With Ti, V or Cr that is probably partly because our basis is incomplete."}, "notes": ["For the gap with spin–orbit coupling, each band edge is moved as the coupling moves it in r²SCAN.", "Excitons absorb light below this gap: by some tens of meV in a covalent semiconductor, by up to several tenths of an eV in an oxide, and by 1 to 4 eV where molecular ions or separate groups, such as NO₂⁻ or VO₄³⁻, hold them.", "The DFT code gives the quasiparticle levels, and our own scripts extrapolate them in plane waves and k-points and interpolate them onto a denser mesh of k-points.", "Coordinates of k are in the reciprocal axes of the conventional cell."], "caution": "The crystal's structure or ground state is in some doubt; see the notes after the results.", "values": {"band_gap_eV": 4.26, "gap_type": "direct, or nearly so", "valence_top_at": "zone-boundary point k = (1, 0, −0.5)", "conduction_bottom_at": "zone-boundary point k = (1, 0, −0.5)", "least_direct_gap_eV": 4.26, "numerical_error_eV": 0.07, "quasiparticle_weight_at_valence_top": 0.76, "quasiparticle_weight_at_conduction_bottom": 0.79, "gap_between_the_same_states_in_r²SCAN_eV": 3.08, "gap_between_the_same_states_with_bare_exchange_eV": 11.4, "band_gap_with_spin_orbit_eV": 4.13, "gap_type_with_spin_orbit": "indirect, but nearly direct", "valence_top_with_spin_orbit_at": "zone-boundary point k = (0.5, 0.5, −0.5)", "least_direct_gap_with_spin_orbit_eV": 4.14}, "structure": {"cell": {"a": 23.734, "b": 5.658, "c": 8.729, "beta": 95.89}, "sites": [["Bi", "4c", 0.0367, 0.0003, 0.324], ["Bi", "4c", 0.0759, 0.5, 0.5907], ["Bi", "4c", 0.1483, 0.4789, 0.2475], ["Bi", "4c", 0.1929, 0.9182, 0.5458], ["Bi", "4c", 0.2397, 0.4764, 0.8126], ["Mo", "2a", 0, 0.5169, 0], ["Mo", "4c", 0.1265, 0.9575, 0.9251], ["O", "2b", 0, 0.2047, 0.5], ["O", "2b", 0, 0.7186, 0.5], ["O", "4c", 0.0102, 0.3472, 0.8353], ["O", "4c", 0.06, 0.6987, 0.0512], ["O", "4c", 0.0757, 0.892, 0.7666], ["O", "4c", 0.1029, 0.2669, 0.405], ["O", "4c", 0.1086, 0.1364, 0.0813], ["O", "4c", 0.1084, 0.7557, 0.4247], ["O", "4c", 0.171, 0.7153, 0.9892], ["O", "4c", 0.1757, 0.1386, 0.8372], ["O", "4c", 0.1757, 0.5725, 0.6438], ["O", "4c", 0.222, 0.7493, 0.3478], ["O", "4c", 0.2231, 0.2642, 0.313]], "relaxed_in": "r²SCAN", "starting_structure": "a calculated one from the Materials Project"}, "ground_state": {"method": "r²SCAN", "program": "dft", "energy_above_hull_meV_per_atom": 0, "band_gap_eV": 3.04, "band_gap_with_spin_orbit_eV": 2.92, "magnetic_order": "none"}, "notes_on_the_results": {"notes": ["Other k-points, in another valley or along a flat band, lie so near an edge in energy that whether the gap is direct is too close to tell. Taken at face value, the valence band is about as high at the zone-boundary point k = (0.5, 0.5, −0.5) as at the zone-boundary point k = (1, 0, −0.5), and the conduction band is 0.05 eV higher at the zone-boundary point k = (0, 0, 0.5) than at the zone-boundary point k = (1, 0, −0.5).", "On 9 k-points, with the screening and the empty bands cut off at 100 eV, G₀W₀'s gap is an unconverged 4.08 eV. Extrapolating the mesh, from 6 and 9 points, changes that by −0.02 eV. Extrapolating the basis, by runs with harder PAW files and cutoffs of up to 260 eV on a coarser mesh, and by a remainder that is fitted to higher cutoffs in small cells, changes it by +0.21 eV. An edge lies between the mesh's points, where the correction is interpolated. The numerical error is about ±0.07 eV, mostly from the basis.", "The remaining notes are on the crystal's structure and ground state.", "The ground state's band edges weren't searched for again with spin–orbit coupling, so its gap with that may be too wide."]}, "run_times": {"this_property": ["G₀W₀@r²SCAN quasiparticle energies with their ground state, 2 runs (37 atoms): 35 s (1 k-point, 3,014 bands, 165 eV screening cutoff) and 90 s (6 k-points, 1,492 bands, 100 eV screening cutoff) on 16 vCPUs (AMD EPYC).", "G₀W₀@r²SCAN quasiparticle energies with their ground state, 2 runs (37 atoms): 57 s (1 k-point, 5,759 bands, 260 eV screening cutoff) and 78 s (9 k-points, 1,492 bands, 100 eV screening cutoff) on 60 vCPUs.", "G₀W₀@r²SCAN quasiparticle energies with their ground state, 2 runs (37 atoms, 1 k-point): 34 s (1,492 bands, 100 eV screening cutoff) and 49 s (1,632 bands, 105 eV screening cutoff) on 4 vCPUs (AMD EPYC).", "r²SCAN single point with band energies, 2 runs (37 atoms, 25 k-points, bands at 4 k-points): 53 to 60 s each on 4 vCPUs (Intel Xeon 6975P-C).", "r²SCAN+SOC single point with band energies (37 atoms, 25 k-points, with a search for the band edges over many further k-points): 5 s on one H100 GPU.", "Together these used 3.0 vCPU-hours and 5 s of an H100."]}}